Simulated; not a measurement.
{"material": "amorphous SiO₂/largely crystalline HfO₂ with an oxide layer of 75% Al and 25% Y", "family": "dipole layers between amorphous silica and largely crystalline hafnia", "design": {"dopant": "Al", "codopant": "Y", "share": 25}, "added_cations_1e14_per_cm2": {"Al": 5.44, "Y": 1.81}, "method": "Learned potentials made this structure. NEP89 quenched the two films, and PET-MAD relaxed them, and then, with every mass set to 25 u, melted the middle of the stack at 5000 K, held it at 3200 K for 4.5 ps, cooled it to 1400 K in 9 ps and then to 100 K, and relaxed it. r²SCAN at 500 eV (PAW, Γ point, dipole correction) then relaxed it for up to 12 steps, towards 0.12 eV/Å. Atoms tagged 0 stayed where the potentials put them, and those tagged 2 moved as one body. The undoped stacks' and crystalline oxides' values were calculated beforehand in the DFT code, with the same PAW files. A threshold shift is the vacuum step of a blank, which is the same stack with a layer of HfO₂, less this stack's.", "check_against_measurements": "This method missed its check: for six elements, differences between mean shifts were 0.32 V off, where 0.25 was allowed and predicting no change gives 0.44. That supports a large change's direction, and not its size. The other quantities are unchecked. Measured with Al alone, in other stacks: +40 mV for each 10¹⁴/cm² (Suarez-Segovia et al., IEEE Electron Device Letters), and +0.12 V for 0.56 nm of its oxide (Zheng et al., IEEE Transactions on Electron Devices, 2022). Measured with Y alone, in other stacks: −0.14 V for 0.1 nm of its oxide, and −0.22 V for 0.7 nm (Zheng et al., IEEE Transactions on Electron Devices, 2022).", "limits": "There is no silicon channel, gate metal or fixed charge, and the layer was put at the interface by hand. The potentials have no explicit long-range electrostatics. PET-MAD's energies favour large dipoles more than r²SCAN's do, so it probably exaggerates differences between layers. The slab's free faces can set its gap. The melt's height is fixed by an assumed volume for each oxide, which the added thickness mostly repeats.", "note": "This is one small glass. Its step scatters from glass to glass by 0.6 to 1.2 V, depending on the layer, so only the mean of many is a prediction. A state's shares are as the DFT code divides it among the atoms, and another division would give other shares.", "zero_of_the_shifts": "The blank only adds HfO₂ to HfO₂, which should shift nothing, yet its vacuum step lies 0.26 ± 0.05 V from that of the stack with no layer, for an unknown cause. So the zero of these shifts is unsure by about that much, and those from the blank were mostly more negative than the measured ones. This layer's mean shift is negative from the blank and positive from the stack with no layer, so the calculation doesn't show which way it moves a threshold.", "threshold_shift_of_all_cells_V": {"mean": -0.074, "standard_error": 0.081, "cells": 128, "mean_from_the_stack_with_no_layer": 0.19}, "r2SCAN": {"vacuum_step_hafnia_less_silica_eV": -1.073, "slab_gap_eV": 4.539, "highest_filled_state_shares": {"O": 0.95, "Si": 0.0, "Hf": 0.04, "Al": 0.0, "Y": 0.0}, "lowest_empty_state_shares": {"O": 0.39, "Si": 0.0, "Hf": 0.61, "Al": 0.0, "Y": 0.0}, "threshold_shift_V": -0.35, "largest_force_left_eV_per_angstrom": 0.466, "dopants": {"Al": {"effective_coordination_number": 4.06, "oxygen_bond_angstrom": 1.783, "share_of_its_oxygens_on_Si": 0.26, "share_of_its_oxygens_on_Hf": 0.63}, "Y": {"effective_coordination_number": 5.04, "oxygen_bond_angstrom": 2.246, "share_of_its_oxygens_on_Si": 0.44, "share_of_its_oxygens_on_Hf": 0.67}}, "Si_O_Si_bridges": 42, "oxygens_on_one_Si": 12, "O_O_bonds": 0}, "structure_from_the_learned_potentials": {"cell_angstrom": [10.5, 10.5, 29.0], "elements": "O O Si O O O O O O Si Si O Si Si Si O O O Si O O O Si O O O Si Si O O Si O O O Si O Si O O Si O O O O O Si O Si O Si Si O O Si Si Si O O O O O Si O O O O Si Si O O O O Hf Hf O Hf O O Hf O Hf O O Hf Hf O Hf O Hf O O O O O O Hf O O O O O Hf O Hf O O Hf Hf O O Hf O O O O O O O O O Hf O O O O Hf O O Hf Hf Hf O O Hf O Hf Hf O O O O O Hf O O O O Al O O O Al Y O O O O O Al Al Al O Y Al", "tags": "10000100011111010100010000011110100100011101110110011100100100010010101011121212111122212122221111112211112121212221212212112212111122222222112211111111111111111111", "positions_angstrom": [[5.264, 4.54, 10.253], [2.27, 1.735, 8.519], [4.449, 5.534, 6.322], [8.019, 7.15, 5.329], [8.524, 3.012, 6.553], [9.342, 4.556, 11.182], [5.318, 6.712, 5.581], [0.569, 9.319, 8.769], [6.514, 10.289, 7.819], [2.766, 0.744, 9.686], [10.39, 8.159, 11.802], [5.685, 8.571, 9.749], [0.187, 0.616, 11.441], [9.988, 7.74, 17.066], [6.81, 8.898, 8.637], [8.894, 5.45, 13.718], [5.598, 1.404, 5.956], [8.308, 9.039, 9.248], [6.651, 0.181, 6.221], [6.735, 7.722, 7.527], [9.37, 0.597, 7.973], [3.341, 0.631, 13.227], [8.494, 4.187, 7.666], [1.124, 5.967, 8.444], [9.398, 8.479, 7.02], [2.342, 7.92, 7.298], [1.857, 1.486, 6.931], [9.142, 3.183, 10.289], [4.016, 1.179, 10.601], [0.801, 8.399, 13.126], [8.607, 5.661, 12.164], [7.057, 4.287, 8.366], [4.408, 4.543, 12.562], [2.818, 5.676, 6.227], [5.484, 4.293, 8.711], [2.14, 3.27, 12.77], [4.62, 2.615, 6.454], [8.17, 0.663, 5.784], [8.886, 5.684, 7.25], [4.421, 8.027, 10.577], [9.939, 1.028, 16.747], [4.881, 6.896, 11.659], [1.88, 10.378, 6.699], [3.199, 7.309, 9.792], [10.047, 1.899, 10.684], [1.828, 6.371, 9.934], [4.791, 5.529, 7.917], [2.747, 4.68, 12.386], [3.973, 9.192, 11.683], [1.972, 9.331, 7.933], [1.638, 6.504, 6.978], [7.638, 2.626, 10.636], [3.082, 8.397, 19.305], [5.444, 5.356, 11.638], [9.27, 1.555, 6.649], [6.573, 7.714, 5.907], [0.818, 7.352, 10.718], [0.367, 1.914, 6.372], [4.869, 4.063, 5.722], [5.887, 0.616, 12.175], [4.868, 2.918, 8.055], [9.285, 6.987, 6.367], [3.149, 9.836, 8.925], [6.998, 5.486, 11.956], [9.59, 3.572, 8.694], [6.321, 9.27, 5.434], [4.325, 0.325, 11.979], [9.541, 9.507, 8.276], [1.631, 0.412, 10.754], [3.066, 2.214, 6.134], [2.272, 5.087, 10.829], [0.346, 6.641, 5.976], [4.894, 4.656, 19.523], [8.319, 4.371, 19.477], [10.093, 0.36, 19.919], [3.157, 0.675, 22.134], [2.792, 8.182, 15.74], [8.407, 9.767, 21.655], [4.963, 9.528, 19.528], [6.656, 7.362, 23.668], [8.56, 5.439, 15.644], [7.845, 5.104, 17.685], [8.044, 10.346, 18.003], [6.978, 1.604, 18.437], [10.157, 5.923, 22.145], [3.153, 4.549, 23.619], [8.41, 3.258, 23.241], [10.151, 8.282, 20.101], [4.908, 8.51, 23.239], [5.106, 0.589, 18.13], [1.408, 7.039, 21.853], [4.906, 1.794, 21.848], [4.907, 7.041, 21.85], [3.155, 9.799, 23.602], [8.702, 1.036, 14.519], [8.44, 9.229, 19.657], [9.065, 7.202, 11.859], [10.132, 6.325, 16.342], [6.411, 3.242, 19.404], [4.947, 8.544, 17.566], [10.155, 7.361, 23.668], [3.157, 5.922, 22.145], [3.162, 5.587, 20.114], [1.562, 4.541, 19.315], [8.684, 7.767, 18.066], [8.843, 2.509, 18.807], [6.656, 5.925, 22.142], [3.004, 1.464, 18.272], [10.161, 2.109, 23.662], [4.816, 5.989, 17.958], [8.407, 8.513, 23.24], [2.364, 5.905, 13.341], [8.412, 4.517, 21.662], [1.411, 1.793, 21.843], [1.402, 9.765, 21.655], [6.68, 0.347, 20.081], [6.659, 9.805, 23.611], [3.23, 0.445, 19.978], [4.912, 9.766, 21.656], [10.162, 4.551, 23.619], [1.225, 9.301, 19.629], [3.157, 2.105, 23.668], [6.719, 5.725, 19.947], [0.46, 1.0, 12.963], [4.903, 4.515, 21.663], [4.906, 3.258, 23.243], [6.598, 8.307, 19.528], [6.658, 4.552, 23.613], [3.083, 7.265, 17.561], [8.141, 10.272, 15.988], [6.679, 6.886, 17.875], [0.93, 8.209, 17.718], [8.406, 7.042, 21.851], [10.159, 0.674, 22.135], [6.657, 2.112, 23.664], [1.407, 8.509, 23.24], [6.657, 0.676, 22.136], [3.16, 7.359, 23.671], [10.156, 9.803, 23.61], [8.408, 1.793, 21.848], [1.347, 0.221, 18.139], [1.171, 2.653, 18.611], [1.41, 3.258, 23.241], [1.407, 4.514, 21.66], [10.176, 5.154, 19.796], [9.924, 9.674, 11.325], [3.62, 3.294, 18.802], [1.969, 1.733, 13.486], [1.334, 1.742, 15.15], [6.284, 9.821, 15.557], [6.835, 2.92, 13.486], [7.593, 2.408, 14.901], [2.783, 7.882, 13.538], [6.976, 1.786, 16.426], [1.982, 5.646, 17.771], [9.698, 8.92, 15.946], [9.011, 3.394, 15.445], [7.113, 6.783, 15.949], [6.784, 2.074, 12.021], [10.321, 1.461, 18.466], [10.101, 1.989, 15.272], [3.351, 0.397, 16.477], [1.333, 10.053, 16.04], [4.91, 10.048, 16.576]]}, "structure_after_r2SCAN": {"cell_angstrom": [10.5, 10.5, 29.0], "elements": "O O Si O O O O O O Si Si O Si Si Si O O O Si O O O Si O O O Si Si O O Si O O O Si O Si O O Si O O O O O Si O Si O Si Si O O Si Si Si O O O O O Si O O O O Si Si O O O O Hf Hf O Hf O O Hf O Hf O O Hf Hf O Hf O Hf O O O O O O Hf O O O O O Hf O Hf O O Hf Hf O O Hf O O O O O O O O O Hf O O O O Hf O O Hf Hf Hf O O Hf O Hf Hf O O O O O Hf O O O O Al O O O Al Y O O O O O Al Al Al O Y Al", "tags": "10000100011111010100010000011110100100011101110110011100100100010010101011121212111122212122221111112211112121212221212212112212111122222222112211111111111111111111", "positions_angstrom": [[5.297, 4.546, 10.255], [2.27, 1.735, 8.519], [4.449, 5.534, 6.322], [8.019, 7.15, 5.329], [8.524, 3.012, 6.553], [9.381, 4.592, 11.061], [5.318, 6.712, 5.581], [0.569, 9.319, 8.769], [6.514, 10.289, 7.819], [2.779, 0.752, 9.691], [10.571, 8.136, 11.924], [5.714, 8.526, 9.744], [0.221, 0.639, 11.497], [10.161, 7.149, 16.832], [6.81, 8.898, 8.637], [8.992, 5.146, 13.596], [5.598, 1.404, 5.956], [8.312, 9.046, 9.255], [6.651, 0.181, 6.221], [6.735, 7.722, 7.527], [9.37, 0.597, 7.973], [3.537, 0.56, 13.17], [8.494, 4.187, 7.666], [1.124, 5.967, 8.444], [9.398, 8.479, 7.02], [2.342, 7.92, 7.298], [1.857, 1.486, 6.931], [9.153, 3.178, 10.269], [4.072, 1.157, 10.55], [1.046, 8.405, 13.214], [8.7, 5.627, 12.137], [7.057, 4.287, 8.366], [4.476, 4.549, 12.572], [2.818, 5.676, 6.227], [5.484, 4.293, 8.711], [2.328, 3.08, 12.658], [4.62, 2.615, 6.454], [8.17, 0.663, 5.784], [8.886, 5.684, 7.25], [4.436, 7.979, 10.528], [10.09, 0.439, 16.406], [4.867, 6.869, 11.662], [1.88, 10.378, 6.699], [3.256, 7.235, 9.722], [10.025, 1.876, 10.722], [1.883, 6.316, 9.925], [4.791, 5.529, 7.917], [2.809, 4.542, 12.304], [3.977, 9.15, 11.585], [1.972, 9.331, 7.933], [1.638, 6.504, 6.978], [7.645, 2.638, 10.598], [3.256, 7.731, 19.082], [5.514, 5.349, 11.636], [9.27, 1.555, 6.649], [6.573, 7.714, 5.907], [0.973, 7.327, 10.804], [0.367, 1.914, 6.372], [4.869, 4.063, 5.722], [6.008, 0.457, 11.983], [4.868, 2.918, 8.055], [9.285, 6.987, 6.367], [3.149, 9.836, 8.925], [7.07, 5.567, 11.909], [9.59, 3.572, 8.694], [6.321, 9.27, 5.434], [4.427, 0.245, 11.879], [9.541, 9.507, 8.276], [1.668, 0.477, 10.809], [3.066, 2.214, 6.134], [2.356, 4.987, 10.743], [0.346, 6.641, 5.976], [5.068, 3.974, 19.305], [8.5, 3.694, 19.274], [10.265, -0.302, 19.679], [3.336, -0.064, 21.922], [3.06, 7.639, 15.557], [8.586, 9.027, 21.443], [5.142, 8.864, 19.311], [6.835, 6.622, 23.456], [8.723, 4.83, 15.498], [8.031, 4.473, 17.504], [8.261, 9.738, 17.773], [7.144, 0.947, 18.247], [10.336, 5.183, 21.933], [3.332, 3.809, 23.406], [8.589, 2.518, 23.029], [10.345, 7.63, 19.852], [5.087, 7.77, 23.027], [5.283, -0.072, 17.921], [1.587, 6.299, 21.64], [5.084, 1.054, 21.636], [5.086, 6.301, 21.638], [3.334, 9.059, 23.39], [8.757, 0.49, 14.244], [8.631, 8.581, 19.421], [9.252, 7.166, 12.008], [10.307, 5.726, 16.13], [6.603, 2.574, 19.228], [5.144, 7.896, 17.367], [10.334, 6.621, 23.456], [3.336, 5.182, 21.933], [3.342, 4.89, 19.905], [1.736, 3.889, 19.086], [8.86, 7.154, 17.834], [9.025, 1.854, 18.581], [6.835, 5.186, 21.93], [3.154, 0.822, 18.037], [10.34, 1.369, 23.449], [4.988, 5.33, 17.759], [8.586, 7.773, 23.028], [2.259, 5.706, 13.241], [8.591, 3.778, 21.45], [1.59, 1.053, 21.631], [1.581, 9.025, 21.442], [6.861, -0.339, 19.868], [6.838, 9.065, 23.399], [3.386, -0.233, 19.744], [5.091, 9.026, 21.444], [10.341, 3.811, 23.407], [1.4, 8.668, 19.383], [3.336, 1.366, 23.456], [6.887, 5.045, 19.746], [0.484, 1.109, 13.025], [5.081, 3.775, 21.45], [5.085, 2.518, 23.031], [6.783, 7.649, 19.328], [6.836, 3.812, 23.401], [3.282, 6.625, 17.354], [8.312, 9.705, 15.748], [6.846, 6.24, 17.696], [1.113, 7.617, 17.456], [8.584, 6.302, 21.639], [10.338, -0.066, 21.923], [6.836, 1.372, 23.452], [1.586, 7.769, 23.027], [6.836, -0.064, 21.924], [3.338, 6.619, 23.459], [10.335, 9.063, 23.398], [8.587, 1.053, 21.636], [1.475, -0.39, 17.885], [1.337, 2.003, 18.425], [1.589, 2.518, 23.029], [1.586, 3.774, 21.448], [10.354, 4.488, 19.608], [10.06, 9.644, 11.452], [3.807, 2.638, 18.533], [2.182, 1.605, 13.512], [1.583, 1.326, 15.135], [6.445, 9.246, 15.357], [6.93, 2.643, 13.479], [7.746, 1.882, 14.76], [3.034, 7.567, 13.414], [7.158, 1.219, 16.26], [2.15, 5.024, 17.566], [9.849, 8.326, 15.718], [9.216, 2.832, 15.176], [7.24, 6.143, 15.773], [6.877, 1.933, 11.952], [10.482, 0.815, 18.186], [10.297, 1.417, 14.876], [3.52, -0.243, 16.261], [1.472, 9.494, 15.778], [5.065, 9.4, 16.376]]}, "run_times": ["melt and quench of 2 cells with the learned potential PET-MAD, 64 runs (164 atoms): 2,008 to 5,995 s each on 4 vCPUs (AMD EPYC, Intel Xeon).", "r²SCAN relaxation, 128 runs (164 atoms): 88 to 833 s each on 16 vCPUs (AMD EPYC, Intel Xeon).", "HSE06 single point, 4 runs (164 atoms): 411 to 614 s each on 16 vCPUs (AMD EPYC)."]}